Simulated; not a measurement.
{"formula": "LaB6", "space_group": "Pm-3m", "property": "the elastic constants, and the bulk, shear and Young's moduli", "method": {"name": "small strains, starting from the crystal as relaxed in PBE", "program": "our DFT code", "run_in": "PBE", "as_run": ["Our DFT code strained the relaxed crystal, in PBE."], "in_general": "The cell is strained slightly along each independent direction, its atoms are relaxed, and the elastic constants are read from the stresses, in the ground state's own method and magnetic order. The moduli are Hill's means for a dense polycrystal at 0 K. They say how a perfect crystal gives at first, and nothing of when it yields or breaks. Our DFT code, VASP or ABINIT gives the forces and stresses, and our own scripts fit the constants to them. Outside our DFT code they also relax the atoms, and they correct VASP's stress for its cutoff."}, "notes": ["Our DFT code strained the relaxed crystal, in PBE."], "structure": {"cell": {"a": 4.155}, "sites": [["La", "1a", 0, 0, 0], ["B", "6f", 0.1998, 0.5, 0.5]], "relaxed_in": "PBE", "starting_structure": "a measured one from the Crystallography Open Database"}, "values": {"bulk_modulus_in_GPa": 175, "shear_modulus_in_GPa": 130, "Young's_modulus_in_GPa": 312}, "notes_on_the_results": {"notes": ["Elastic constants in GPa (atoms relaxed under strains of about 2%): C₁₁ = 471, C₁₂ = 26.0, C₄₄ = 88.9.", "A polycrystal, by Hill's mean: bulk modulus 175 GPa, shear modulus 130 GPa, Young's modulus 312 GPa, Poisson's ratio 0.20."]}, "run_times": {"this_calculation": ["Our DFT code, PBE relaxation in a fixed cell for the elastic constants, 2 runs (7 atoms, 16×16×16 k-mesh, 5 steps): 20 to 23 s each on 16 vCPUs (Intel Xeon)."]}}